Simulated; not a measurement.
{"formula": "CuTeBr", "space_group": "P2_1/c", "property": "Bader charges", "method": {"name": "r²SCAN+rVV10, with Bader's analysis of the density", "program": "our DFT code", "known_error": "In our tests on over 100 crystals, our DFT code's and VASP's mean charges of an element differed by 0.01 e in the median, and by about 0.3 e at most, in perchlorates, where our DFT code's match a calculation with all the electrons."}, "notes": ["A Bader charge is not an oxidation state: in a salt it's usually smaller, and in an alloy it also counts how the atoms share the space.", "Our own script averages the atoms' charges, and gives any maximum of the density on a bond between two like atoms of a non-metal or metalloid to those atoms.", "The values leave out spin–orbit coupling.", "The remaining notes are on the crystal's structure and ground state.", "r²SCAN binds monovalent Cu in halides too weakly against divalent Cu and the metal, by 0.3 to 0.5 eV for each Cu atom in our tests against measurement. So it makes the real CuCl, CuBr and CuI unstable, and halides with less Cu too stable.", "r²SCAN+rVV10 puts Cu's and Ag's filled d levels too high, so such a compound's gap is typically 1 to 2 eV too narrow, and can close."], "values": {"mean_charges_e": {"Cu": 0.43, "Te": 0.1, "Br": -0.52}, "mean_basin_volumes_Å3": {"Cu": 13.4, "Te": 32.6, "Br": 34.1}}, "structure": {"cell": {"a": 6.846, "b": 7.403, "c": 6.628, "beta": 107.29}, "sites": [["Cu", "4e", 0.0719, 0.1666, 0.2706], ["Te", "4e", 0.1626, 0.6204, -0.0022], ["Br", "4e", 0.3054, 0.0996, 0.0813]], "relaxed_in": "r²SCAN+rVV10", "starting_structure": "a calculated one from the Alexandria database"}, "ground_state": {"method": "r²SCAN+rVV10", "program": "our DFT code", "energy_above_hull_meV_per_atom": 8, "magnetic_order": "none"}, "run_times": {"this_property": ["Our DFT code, r²SCAN+rVV10 single point with Bader charges (12 atoms, 126 k-points): 22 s on 16 vCPUs (Intel Xeon)."]}}